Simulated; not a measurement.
{"formula": "Ba7Ca2Mn5O20", "space_group": "R-3m", "property": "electric field gradients and quadrupole couplings", "method": {"name": "r²SCAN+U (U = 1.7 eV on Mn)", "program": "dft", "known_error": "In our tests on 74 crystals, none a known magnet or with a U, 83 quadrupole couplings lay typically 10% from the measured ones, but small ones can be far off, and in four salts with nearly degenerate d orbitals Fe's Mössbauer splittings were mostly 1.6 to 3 times too large."}, "notes": ["The gradients are for atoms at rest. Vzz is the tensor's principal value of largest size. A coupling is the size of eQVzz/h, for the isotope's tabulated quadrupole moment Q (Stone, IAEA, INDC(NDS)-0833, 2021). A site's number counts its element's sites in the structure's order.", "The gradients are those of the magnetic state, whose order, uneven filling of the orbitals or slight distortion can give a site a gradient or an asymmetry that the structure's symmetry forbids. Where it makes a site's atoms differ, the largest is given. An NQR line leaves out the hyperfine field of that order, which would split it.", "The remaining notes are on the crystal's structure and ground state.", "In our tests on oxides, the gap in r²SCAN with a U missed measured ones by 0.5 eV on average, and was about as often too wide as too narrow.", "r²SCAN+U can choose the wrong magnetic order, or give one to a crystal that really has none."], "caution": "The crystal's structure or ground state is in some doubt; see the notes after the results.", "values": {"sites": {"Ba1": {"Vzz_1e21_V_per_m2": -15.9, "asymmetry": 0.0, "isotope": "137Ba", "quadrupole_coupling_size_MHz": 90.7, "highest_NQR_line_MHz": 45.3}, "Ba2": {"Vzz_1e21_V_per_m2": 6.73, "asymmetry": 0.0, "isotope": "137Ba", "quadrupole_coupling_size_MHz": 38.4, "highest_NQR_line_MHz": 19.2}, "Ba3": {"Vzz_1e21_V_per_m2": 12.1, "asymmetry": 0.0, "isotope": "137Ba", "quadrupole_coupling_size_MHz": 69.3, "highest_NQR_line_MHz": 34.7}, "Ba4": {"Vzz_1e21_V_per_m2": -13.8, "asymmetry": 0.0, "isotope": "137Ba", "quadrupole_coupling_size_MHz": 78.8, "highest_NQR_line_MHz": 39.4}, "Ca": {"Vzz_1e21_V_per_m2": -0.196, "asymmetry": 0.01, "isotope": "43Ca", "quadrupole_coupling_size_MHz": 0.193, "highest_NQR_line_MHz": 0.041}, "Mn1": {"Vzz_1e21_V_per_m2": -1.46, "asymmetry": 0.01, "Vzz_axis": "along c", "isotope": "55Mn", "quadrupole_coupling_size_MHz": 11.7, "highest_NQR_line_MHz": 3.5}, "Mn2": {"Vzz_1e21_V_per_m2": 0.75, "asymmetry": 0.03, "Vzz_axis": "along c (towards a neighbouring O)", "isotope": "55Mn", "quadrupole_coupling_size_MHz": 6.0, "highest_NQR_line_MHz": 1.8}, "Mn3": {"Vzz_1e21_V_per_m2": -0.96, "asymmetry": 0.0, "Vzz_axis": "along c", "isotope": "55Mn", "quadrupole_coupling_size_MHz": 7.66, "highest_NQR_line_MHz": 2.3}, "O1": {"Vzz_1e21_V_per_m2": 6.74, "asymmetry": 0.0, "isotope": "17O", "quadrupole_coupling_size_MHz": 4.17, "highest_NQR_line_MHz": 1.25}, "O2": {"Vzz_1e21_V_per_m2": -6.48, "asymmetry": 0.13, "isotope": "17O", "quadrupole_coupling_size_MHz": 4.01, "highest_NQR_line_MHz": 1.2}, "O3": {"Vzz_1e21_V_per_m2": 5.84, "asymmetry": 0.05, "isotope": "17O", "quadrupole_coupling_size_MHz": 3.61, "highest_NQR_line_MHz": 1.08}, "O4": {"Vzz_1e21_V_per_m2": 7.34, "asymmetry": 0.0, "isotope": "17O", "quadrupole_coupling_size_MHz": 4.54, "highest_NQR_line_MHz": 1.36}}}, "structure": {"cell": {"a": 5.821, "c": 51.426}, "sites": [["Ba", "3a", 0, 0, 0], ["Ba", "6c", 0, 0, 0.1457], ["Ba", "6c", 0, 0, 0.2269], ["Ba", "6c", 0, 0, 0.3882], ["Ca", "6c", 0, 0, 0.0745], ["Mn", "3b", 0, 0, 0.5], ["Mn", "6c", 0, 0, 0.3029], ["Mn", "6c", 0, 0, 0.4509], ["O", "6c", 0, 0, 0.3351], ["O", "18h", 0.1465, 0.8535, 0.4767], ["O", "18h", 0.1528, 0.8472, 0.5691], ["O", "18h", 0.1578, 0.8422, 0.7089]], "relaxed_in": "r²SCAN+U (U = 1.7 eV on Mn)", "starting_structure": "a calculated one from the Materials Project"}, "ground_state": {"method": "r²SCAN+U", "program": "dft", "energy_above_hull_meV_per_atom": 0, "magnetic_order": "antiferromagnetic"}, "notes_on_the_results": {"notes": ["By Löwdin's projections, Mn1's d orbitals hold 5.03 electrons, and dxy + dx²−y² − (dxz + dyz)/2 − dz² is 0.00, with z along the axis of Vzz; Mn2's d orbitals hold 5.10 electrons, and dxy + dx²−y² − (dxz + dyz)/2 − dz² is +0.05, with z along the axis of Vzz; Mn3's d orbitals hold 5.02 electrons, and dxy + dx²−y² − (dxz + dyz)/2 − dz² is −0.01, with z along the axis of Vzz. These counts move charge from anions to cations, so they compare only between sites with like neighbours, and to about 0.03 electron. A positive imbalance makes Vzz more positive, but uneven p orbitals, which aren't counted, often outweigh it.", "The remaining notes are on the crystal's structure and ground state.", "The electrons with a U may settle in several states, and this is the lowest that a search found in this cell."]}, "run_times": {"this_property": ["r²SCAN+U single point with electric field gradients (68 atoms, 50 k-points, spin-polarised): 3.7 min on 16 vCPUs (AMD EPYC).", "r²SCAN+U single point (68 atoms, 50 k-points, spin-polarised): 4.4 min on 16 vCPUs (AMD EPYC).", "Together these used 2.2 vCPU-hours."]}}